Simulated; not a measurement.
{"formula": "SrMg3Ga2", "space_group": "Immm", "property": "Bader charges", "method": {"name": "r²SCAN, with Bader's analysis of the density", "program": "our DFT code", "known_error": "In our tests on over 100 crystals, our DFT code's and VASP's mean charges of an element differed by 0.01 e in the median, and by about 0.3 e at most, in perchlorates, where our DFT code's match a calculation with all the electrons."}, "notes": ["Sites are numbered by element in the order of the structure's list, and are given only where an element's atoms differ by 0.05 e or more.", "A Bader charge is not an oxidation state: in a salt it's usually smaller, and in an alloy it also counts how the atoms share the space.", "Our own script averages the atoms' charges, and gives any maximum of the density on a bond between two like atoms of a non-metal or metalloid to those atoms.", "Electrons between the atoms, as in an electride, count as an atom's unless the density has a maximum there."], "values": {"mean_charges_e": {"Sr": 1.27, "Mg": 1.29, "Ga": -2.57}, "charges_of_unlike_sites_e": {"Mg1": 1.32, "Mg2": 1.27, "Ga1": -2.3, "Ga2": -2.83}, "mean_basin_volumes_Å3": {"Sr": 20.6, "Mg": 10.5, "Ga": 46.3}}, "structure": {"cell": {"a": 4.576, "b": 8.642, "c": 14.617}, "sites": [["Sr", "4i", 0, 0, 0.1368], ["Mg", "4g", 0, 0.3315, 0], ["Mg", "8l", 0, 0.1856, 0.3408], ["Ga", "4h", 0, 0.3539, 0.5], ["Ga", "4j", 0.5, 0, 0.3146]], "relaxed_in": "r²SCAN", "starting_structure": "a calculated one from the Alexandria database"}, "ground_state": {"method": "r²SCAN", "program": "our DFT code", "energy_above_hull_meV_per_atom": 61, "magnetic_order": "none"}, "notes_on_the_results": {"notes": ["The remaining notes are on the crystal's structure and ground state.", "Another structure of this formula, one from Alexandria in space group C2/m, lies 45 meV per atom below the crystal."]}, "run_times": {"this_property": ["Our DFT code, r²SCAN single point with Bader charges (12 atoms, 324 k-points): 15 s on 16 vCPUs (Intel Xeon)."]}}